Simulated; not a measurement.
{"what": "the C 1s, W 4f, Hf 4f and O 1s XPS lines at a defect", "defect": "C in place of O", "place": "1.4 Å from the electrode's outer plane at interface 1", "stack": "monoclinic HfO₂(010) between W(110) electrodes", "series": ["XPS lines: Impurities in place of O at interface 1, in a stack of monoclinic HfO₂(010) between W(110) electrodes, by the element", "XPS lines: C in place of O at the interface, for monoclinic HfO₂ between electrodes, by the electrode"], "model": "The clean cell has 243 atoms and an area of 107 Å², with sides of 10.6 and 10.2 Å. It repeats the electrode and the oxide with no vacuum, so it's a shorted capacitor with two interfaces, whose outer planes of metal are 21.1 Å apart. The electrode is 5 atomic planes of bcc W(110). It's strained by +1.9% and −1.6% in the plane, to fit the oxide, which has r²SCAN's lattice. The oxide has its exact formula, with no further oxygen for the electrode. From interface 1 to 2, its planes of 8 cations have 8, 16, 16, 16, 16, 16, 16 and 8 O atoms before, between and after them. The learned potential PET-MAD annealed its faces from 2200 K, with springs that kept the electrode whole and the layers from mixing. r²SCAN took the lowest of 3 such stacks, tried 14 local disturbances on it (none of the last round lowered it by over 0.06 eV), and relaxed its atoms and period. It is one model, and a real interface has many structures.", "method": "XPS binding energies by ΔSCF in VASP 6.6.1, with plane waves to 420 eV and PAW potentials, in the meta-GGA r²SCAN, the meta-GGA LAK and the GGA PBEsol, each self-consistent. A binding energy is the total energy with one core electron taken from one atom, less the ground state's, with the atoms held. The valence electrons relax about the hole. The hole is spherical and has no spin, and the other core electrons are frozen, so there are no multiplets, spin–orbit splittings, satellites or widths. The structures were relaxed beforehand in our DFT code's r²SCAN. The runs have the one k-point (¼, ¼, 0), 0.2 eV of Gaussian smearing and no spin. The electron goes to the Fermi level, so the cell stays neutral. The hole's periodic images are removed by this study's own model of a Gaussian charge between grounded plates, with the oxide's calculated optical permittivity. The metal's electrons screen the hole, partly on its own atom, whose gain is counted in the bands within about 1 eV of the Fermi level. Holes are made only in the metal and within about 5.5 Å of it, since in so small a cell a further one and its images can pull the oxide's conduction band down to the Fermi level. The defect has the lowest form that a search found near its site, from starts that were built by rule or proposed by learned potentials. It's named as it was built, and its bonds show what it became. Only a few of the added and near atoms have a hole. Most near ones were picked for a bond to an added atom or for the largest change of their potential in our DFT code, so they aren't typical. The Fermi level sets its charge. Its own images are removed by that model too, with the static permittivity and a charge that is fitted to the far atoms' levels. The PAW files are C, Hf_sv_GW, O and W_sv_GW. Where mixing didn't settle, a run went on by direct minimisation, and any error from FEXCP is that first try's.", "known_errors": "Against measurements, this study's HSE06 values (r²SCAN's at metals) were off on average by 0.32 eV (28.4%) in 55 shifts of atoms at interfaces or defects (with the right sign in 50 of the 51 of 0.3 eV or more), 0.33 eV (12.1%) in 16 shifts between layers (with the right sign in 16 of the 16 of 0.3 eV or more) and 0.42 eV (42% of a typical shift of 1 eV) in 38 lines counted from another element's or from a metal's Fermi level. Our marks are 25% with nine right signs in ten for each of the first two groups, and 0.5 eV for the third. By those, the first misses. Without GeO₂'s values, whose miss led us to change Ge's PAW file, the first group was 0.29 eV (26.6%) off, and the first misses. 49 more measured values have no calculated one. A measured peak's assignment to a bonding is itself often inferred, and some were measured on another shell, as Ga's and Ge's 3d. Of the shifts in the first two groups, W's 3 were 0.08 eV (22%) off, too small; O's 12 were 0.50 eV (32.1%) off. As a test of the frozen core, HSE06's shifts between gas molecules were set against all-electron ΔSCF in PySCF: C 1s was, on average over 6 shifts, 0.09 eV (2%) off, mostly too large; W 4f was, in one shift, 0.20 eV (5%) too large; Hf 4f was, on average over 3 shifts, 0.29 eV (21%) too large; O 1s was, on average over 15 shifts, 0.02 eV (1%) off. The oxide's binding energies include this model's interface dipole, and are probably too high: against 18 measurements, such stacks' barriers for electrons in our DFT code's HSE06 were 0.8 eV off on average (25%) with oxidised interfaces and 1.3 eV (42%) with stoichiometric ones, mostly too low. In r²SCAN, in two stacks on Ru, a 4 × 4 mesh of k-points lowered the metal's line by 0.12 to 0.13 eV, which can be most of a metal atom's shift, and six of the oxide's by up to 0.06 eV (6% of a shift of 1 eV). In four stacks, twice the area moved eight of the oxide's lines by −0.07 to +0.12 eV. It raised most those whose hole draws part of an electron into the oxide, as happens where the barrier is low. ", "notes": ["With the defect, C244 lies 2.5 Å from the site of O77, on which it was put.", "No value is given where the hole and its periodic images pull an empty level of the oxide down to the Fermi level, and so draw electrons from the metal, which sudden photoemission need not do. That is so in r²SCAN, LAK and PBEsol for Hf205 in the clean stack and Hf208 in the clean stack.", "A hole within 3.5 Å of the metal can take much of an electron from it. Its value is then that of this well-screened state, which lies up to about 1 eV under the poorly screened one, may hold only part of the line's intensity, and doesn't count in a mean line. That is so in r²SCAN, LAK and PBEsol for Hf88 in the clean stack, Hf91 in the clean stack and Hf91 with the defect."], "conventions": "A shift is positive where the binding energy is higher, and counts from a layer's mean line in the clean stack: W 4f from that of the electrode and Hf 4f and O 1s from that of the monoclinic HfO₂(010). A mean line is that of the layer's regular inner atoms, with their mean initial state and the mean screening of up to three of them. In the oxide they are those 3 to 5.5 Å from the metal, which screens them more than it would a thick film, and so unevenly that this zero is uncertain by a few tenths of an eV. A shift's initial-state part is that of the core's Kohn–Sham level in the ground state, and its final-state part is the rest, which comes from how the hole is screened. Each binding energy is calculated as a difference from the same line in a gas, and put on an absolute scale by the measured C 1s at 290.91 eV in CH₄ (as given in Huang, J. Chem. Theory Comput., 20, 7990, 2024), W 4f₇/₂ at 37.92 eV in W(CO)₆ (as given in Chen, Lawrence Berkeley Laboratory preprint LBL-11443, 1980) and O 1s at 539.9 eV in H₂O (as given in Huang, J. Chem. Theory Comput., 20, 7990, 2024). A shift uses no measured value. Bader charges are our DFT code's, in r²SCAN, without the hole. Atoms keep their numbers in the clean stack. A depth counts from the plane that divides two layers, which an interface's own atoms can lie on either side of. Added atoms follow the last. A change is an atom's binding energy with the defect, less its own in the clean stack. Places in Å count from the defect's centre, with z across the layers.", "mean_lines_of_the_clean_stack": [{"line": "W 4f", "layer": "electrode", "inner_atoms": 15, "of_which_a_hole_counts_in_the_mean": 1, "shift_eV": "the zero", "W 4f₇/₂ binding energy from the Fermi level, eV": {"r²SCAN": 31.03, "LAK": 31.08, "PBEsol": 31.09}, "standard_deviation_of_their_initial_state_shifts_in_PBEsol_eV": 0.02}, {"line": "Hf 4f", "layer": "monoclinic HfO₂(010)", "inner_atoms": 13, "of_which_a_hole_counts_in_the_mean": 0, "shift_eV": "the zero", "standard_deviation_of_their_initial_state_shifts_in_PBEsol_eV": 0.19}, {"line": "O 1s", "layer": "monoclinic HfO₂(010)", "inner_atoms": 32, "of_which_a_hole_counts_in_the_mean": 3, "shift_eV": "the zero", "O 1s binding energy from the Fermi level, eV": {"r²SCAN": 530.94, "LAK": 530.86, "PBEsol": 531.07}, "standard_deviation_of_their_initial_state_shifts_in_PBEsol_eV": 0.31, "part of the line that is screening by the other layers, in the continuum model, eV": -0.29}], "the_same_atoms_in_the_clean_stack": [{"atom": "W61", "place": "in the electrode's outer plane at interface 1", "bonds_angstrom": {"O77": 2.04, "W64": 2.655, "W67": 2.66, "W49": 2.674, "W46": 2.746, "W73": 3.008, "W48": 3.063, "W65": 3.112, "W72": 3.147, "W47": 3.176}, "bader_charge": 0.24, "W 4f shift, eV": {"r²SCAN": 0.0, "LAK": 0.0, "PBEsol": -0.01}, "parts_of_PBEsol's_shift_eV": {"initial_state": 0.15, "final_state": -0.16}, "W 4f₇/₂ binding energy from the Fermi level, eV": {"r²SCAN": 31.02, "LAK": 31.08, "PBEsol": 31.09}}, {"atom": "Hf91", "place": "3.1 Å into the monoclinic HfO₂(010) from the electrode's outer plane at interface 1", "bonds_angstrom": {"O77": 2.009, "O107": 2.05, "O95": 2.091, "O97": 2.135, "O81": 2.18, "O101": 2.236}, "bader_charge": 2.62, "Hf 4f binding energy from the Fermi level, less that of gaseous HfF₄ from the vacuum, eV": {"r²SCAN": -8.75, "LAK": -8.63, "PBEsol": -8.72}, "its_gain_of_electrons_with_the_hole_in_r²SCAN": 0.43}, {"atom": "O105", "place": "4.4 Å into the monoclinic HfO₂(010) from the electrode's outer plane at interface 1", "bonds_angstrom": {"Hf89": 2.031, "Hf113": 2.067, "Hf108": 2.154}, "bond_angles_degrees": [103, 108, 148], "bader_charge": -1.34, "O 1s shift, eV": {"r²SCAN": 0.01, "LAK": 0.02, "PBEsol": 0.01}, "parts_of_PBEsol's_shift_eV": {"initial_state": 0.01, "final_state": 0.0}, "O 1s binding energy from the Fermi level, eV": {"r²SCAN": 530.95, "LAK": 530.88, "PBEsol": 531.08}, "its_gain_of_electrons_with_the_hole_in_r²SCAN": 0.0}], "with_the_defect": [{"place": "1.4 Å outside the electrode's outer plane at interface 1", "new_bonds_angstrom": {"W62–C244": 2.09, "W65–C244": 2.21, "W66–C244": 2.14, "Hf86–C244": 2.23, "Hf89–C244": 2.38}, "broken_bonds_angstrom": {"O225–Hf233": 2.91}, "atoms_with_a_hole": [{"atom": "C244", "which": "added", "place": "1.4 Å outside the electrode's outer plane at interface 1", "bonds_angstrom": {"W62": 2.091, "W66": 2.143, "W65": 2.214, "Hf86": 2.225, "Hf89": 2.378}, "bader_charge": -1.78, "C 1s binding energy from the Fermi level, eV": {"r²SCAN": 282.51, "LAK": 282.45, "PBEsol": 282.87}}, {"atom": "W61", "which": "3.8 Å from the defect's centre", "place": "in the electrode's outer plane at interface 1", "bonds_angstrom": {"W49": 2.642, "W64": 2.676, "W46": 2.706, "W67": 2.712, "W62": 2.739, "W73": 2.864, "W48": 3.062, "W65": 3.063, "W72": 3.123, "W47": 3.149, "Hf91": 3.178}, "bader_charge": -0.29, "W 4f shift, eV": {"r²SCAN": -0.5, "LAK": -0.51, "PBEsol": -0.45}, "parts_of_PBEsol's_shift_eV": {"initial_state": -0.3, "final_state": -0.15}, "W 4f₇/₂ binding energy from the Fermi level, eV": {"r²SCAN": 30.53, "LAK": 30.56, "PBEsol": 30.64}, "change_eV": {"r²SCAN": -0.49, "LAK": -0.51, "PBEsol": -0.44}, "parts_of_PBEsol's_change_eV": {"initial_state": -0.45, "final_state": 0.01}}, {"atom": "Hf91", "which": "4.3 Å from the defect's centre", "place": "3.0 Å into the monoclinic HfO₂(010) from the electrode's outer plane at interface 1", "bonds_angstrom": {"O107": 2.077, "O95": 2.095, "O97": 2.148, "O101": 2.163, "O81": 2.173, "W61": 3.178}, "bader_charge": 2.38, "Hf 4f binding energy from the Fermi level, less that of gaseous HfF₄ from the vacuum, eV": {"r²SCAN": -8.86, "LAK": -8.79, "PBEsol": -8.72}, "its_gain_of_electrons_with_the_hole_in_r²SCAN": 0.7, "change_eV": {"r²SCAN": -0.1, "LAK": -0.16, "PBEsol": 0.0}, "parts_of_PBEsol's_change_eV": {"initial_state": 0.37, "final_state": -0.37}}, {"atom": "O105", "which": "4.0 Å from the defect's centre", "place": "4.4 Å into the monoclinic HfO₂(010) from the electrode's outer plane at interface 1", "bonds_angstrom": {"Hf113": 2.068, "Hf89": 2.069, "Hf108": 2.16}, "bond_angles_degrees": [102, 106, 152], "bader_charge": -1.35, "O 1s shift, eV": {"r²SCAN": -0.1, "LAK": -0.09, "PBEsol": -0.12}, "parts_of_PBEsol's_shift_eV": {"initial_state": -0.12, "final_state": 0.0}, "O 1s binding energy from the Fermi level, eV": {"r²SCAN": 530.84, "LAK": 530.77, "PBEsol": 530.95}, "its_gain_of_electrons_with_the_hole_in_r²SCAN": 0.0, "change_eV": {"r²SCAN": -0.12, "LAK": -0.11, "PBEsol": -0.13}, "parts_of_PBEsol's_change_eV": {"initial_state": -0.13, "final_state": 0.0}}], "near_atoms_angstrom": {"C244": [0.0, 0.0, 0.0], "W62": [1.63, -0.56, -1.18], "W66": [-0.85, 1.47, -1.3], "W65": [-1.05, -1.23, -1.51], "Hf86": [-1.67, -0.7, 1.29], "Hf89": [1.08, 1.41, 1.58], "O99": [-0.35, 0.21, 2.7], "W63": [1.87, 2.26, -1.38], "O79": [3.38, -0.94, 0.06], "O103": [2.27, 0.31, 2.78], "W50": [0.4, 0.47, -3.58], "O94": [-1.65, -2.31, 2.49], "W61": [1.25, -3.25, -1.48], "W70": [-3.51, 0.79, -1.44], "O107": [1.09, -2.32, 2.98], "O102": [-2.96, 0.29, 2.72], "O105": [0.26, 2.67, 3.01], "Hf91": [2.1, -3.47, 1.57]}, "PBEsol's initial-state changes of the near atoms' lines, with no hole, eV": {"W62 4f": -0.05, "W66 4f": 0.03, "W65 4f": 0.11, "Hf86 4f": -0.43, "Hf89 4f": -0.03, "O99 1s": -0.11, "W63 4f": 0.06, "O79 1s": 0.06, "O103 1s": -0.07, "W50 4f": 0.01, "O94 1s": -0.07, "W61 4f": -0.45, "W70 4f": -0.09, "O107 1s": 0.02, "O102 1s": -0.12, "O105 1s": -0.13}}], "agreement_of_the_functionals_on_the_changes": {"margin": 0.1, "all methods": {"on_each_atom's_sign": {"agree": 2, "disagree": 0, "too_close_to_tell": 1}, "on_each_pair's_order": {"agree": 2, "disagree": 0, "too_close_to_tell": 1}}, "LAK against r²SCAN": {"on_each_atom's_sign": {"agree": 2, "disagree": 0, "too_close_to_tell": 1}, "on_each_pair's_order": {"agree": 2, "disagree": 0, "too_close_to_tell": 1}, "mean_difference": -0.0233, "mean_absolute_difference_as_percent_of_the_mean_size": 12.7, "mean_absolute_difference_in_changes_between_atoms_as_percent_of_their_mean_size": 17.9}, "PBEsol against r²SCAN": {"on_each_atom's_sign": {"agree": 2, "disagree": 0, "too_close_to_tell": 1}, "on_each_pair's_order": {"agree": 2, "disagree": 0, "too_close_to_tell": 1}, "mean_difference": 0.0467, "mean_absolute_difference_as_percent_of_the_mean_size": 22.5, "mean_absolute_difference_in_changes_between_atoms_as_percent_of_their_mean_size": 28.2}}, "median minutes for one hole on 32 CPUs, with each functional starting from the last one's orbitals": {"PBEsol": 18.6, "r²SCAN": 10.0, "LAK": 11.1}, "run_times": ["single points of the ground state in VASP, in PBEsol, then r²SCAN, then LAK, 2 runs (243 atoms): 1,984 to 2,683 s each on 32 vCPUs (AMD EPYC, Intel Xeon).", "single points with a core hole in VASP, in PBEsol, then r²SCAN, then LAK, 13 runs (243 atoms): 1,534 to 8,876 s each on 32 vCPUs (AMD EPYC, Intel Xeon)."]}